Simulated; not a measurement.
{"formula": "Na3LaU2N6", "space_group": "C2/m", "property": "electric field gradients and quadrupole couplings", "method": {"name": "r²SCAN", "program": "dft", "known_error": "In our tests on 74 crystals, 83 quadrupole couplings of various elements lay typically 10% from the measured ones, and within 25% four times in five, though small ones can be far off."}, "notes": ["The gradients are for atoms at rest. Vzz is the tensor's principal value of largest size. A coupling is the size of eQVzz/h, for the isotope's tabulated quadrupole moment Q (Stone, IAEA, INDC(NDS)-0833, 2021). A site's number counts its element's sites in the structure's order. The gradients are calculated with harder PAW data than usual, which can change the gradients at elements other than U by about a tenth.", "Spin–orbit coupling is left out, which can move the gradients at and beside U. In our tests it moved some heavy elements' by next to nothing, and Bi's in Bi₂Se₃ by over half.", "The remaining notes are on the crystal's structure and ground state.", "In our tests against measurement, r²SCAN bound U₂N₃ too strongly, by 0.12 to 0.15 eV per atom, though it had UN's formation energy right.", "With spin–orbit coupling a gap in r²SCAN is usually too narrow, so it needn't be nearer the real one than the gap without."], "caution": "Some of these results are doubtful; see the notes after them.", "structure": {"cell": {"a": 15.347, "b": 3.588, "c": 6.962, "beta": 101.88}, "sites": [["Na", "2a", 0, 0, 0], ["Na", "4i", 0.3257, 0, 0.6605], ["La", "2c", 0, 0, 0.5], ["U", "4i", 0.331, 0, 0.1649], ["N", "4i", 0.1644, 0, 0.6401], ["N", "4i", 0.1898, 0, 0.057], ["N", "4i", 0.4648, 0, 0.2397]], "relaxed_in": "r²SCAN", "starting_structure": "a calculated one from the Alexandria database"}, "values": {"sites": {"Na1": {"Vzz_1e21_V_per_m2": 1.7, "asymmetry": 0.13, "isotope": "23Na", "quadrupole_coupling_size_MHz": 4.27, "highest_NQR_line_MHz": 2.14}, "Na2": {"Vzz_1e21_V_per_m2": -0.68, "asymmetry": 0.28, "isotope": "23Na", "quadrupole_coupling_size_MHz": 1.71, "highest_NQR_line_MHz": 0.866}, "La": {"Vzz_1e21_V_per_m2": 27.2, "asymmetry": 0.99, "isotope": "139La", "quadrupole_coupling_size_MHz": 135, "highest_NQR_line_MHz": 25.9}, "U": {"Vzz_1e21_V_per_m2": 67.9, "asymmetry": 0.54, "Vzz_axis": "at 57° to its shortest bond (to N)"}, "N1": {"Vzz_1e21_V_per_m2": 1.94, "asymmetry": 0.54, "isotope": "14N", "quadrupole_coupling_size_MHz": 0.961, "highest_NQR_line_MHz": 0.851}, "N2": {"Vzz_1e21_V_per_m2": 1.33, "asymmetry": 0.29, "isotope": "14N", "quadrupole_coupling_size_MHz": 0.659, "highest_NQR_line_MHz": 0.543}, "N3": {"Vzz_1e21_V_per_m2": 1.57, "asymmetry": 0.1, "isotope": "14N", "quadrupole_coupling_size_MHz": 0.776, "highest_NQR_line_MHz": 0.603}}}, "ground_state": {"method": "r²SCAN", "program": "dft", "energy_above_hull_meV_per_atom": 0, "magnetic_order": "none"}, "notes_on_the_results": {"notes": ["Where the asymmetry is near 1, Vzz's sign and axis say little.", "The remaining notes are on the crystal's structure and ground state.", "At its size, the gap in r²SCAN is typically 20 to 40% too narrow, by our tests, and can be under half the real one."]}, "run_times": {"this_property": ["r²SCAN single point with electric field gradients (12 atoms, 240 k-points, 800 eV cutoff): 51 s on 4 vCPUs (AMD EPYC)."]}}